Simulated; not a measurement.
{"material": "amorphous W₅₂Ta₂₆Si₁₅P₇", "family": "amorphous metals", "design": {"base": "W", "second": "Si", "second_percent": 15, "third": "Ta", "third_percent": 26, "fourth": "P", "fourth_percent": 7}, "nominal_atomic_percent": {"P": 7.0, "Si": 15.0, "Ta": 26.0, "W": 52.0}, "method": "One cell of this glass, which learned potentials quenched from the melt and DFT then relaxed. One cell's values scatter about the glass's. So fast a quench leaves more disorder than a real glass has, and the composition may really crystallise or unmix. VASP then calculated the cells in r²SCAN at one k-point, without spin. A cell counts as relaxed if no force is over 0.15 eV/Å. For the moduli, our DFT code relaxed the atoms of this cell further, to a tolerance of 0.01 eV/Å, in r²SCAN at one k-point, at VASP's volume and with spin treated as in VASP. No atom moved by more than 0.01 Å. Our DFT code then relaxed the atoms again under each of six strains, at ±1%. A cell gives no moduli if an atom then moves by over 0.15 Å. One k-point is coarse for a metal, so a finer mesh could move the moduli either way. The moduli are Voigt's averages, an upper bound. Neighbours are counted within the mean of their solid-angle shells (but within 0.4 Å of the sum of their covalent radii for a pair of B or P with B, Si, P or Ge), and their means are over the atoms. The mean bond length averages each kind of bond's median. The formation energy is from the elements' crystals and molecules, whose runs had their own cutoff and k-meshes, with no correction.", "check_against_measurements": {"summary": "Against measurements on amorphous metals, this method's mean error, and its root-mean-square error in a change, were: density 3% high and 9% (31 cases); Young's modulus 9% low and 17% (58 cases, and 2 with no value). Over amorphous materials of all sorts, they were 1% high and 2% for 50 bond lengths, and 1% high and 13% for 53 coordination numbers. No formation energy or thermal conductivity was compared. Magnetisations were compared almost only for alloys rich in Fe, Co and Ni. The spins start parallel, so a dilute alloy can keep a moment here and really be no ferromagnet, as Co₄₅Y₅₅ did, with 0.12 T. Moduli for which DFT relaxed the atoms under strain, as here, weren't compared with measurements. In those that were, a learned potential proposed how the atoms shift, which relaxes them less fully, and so gives stiffer values. So this record's method is probably further below measured moduli, on average, than that comparison shows.", "properties": {"density": {"bar": "missed, with an error in a change of 9%, against a bar of 5.5% and 80% for predicting no change", "least_change_taken_as_resolved": "10%"}, "Young's modulus": {"bar": "unchecked", "least_change_taken_as_resolved": "22%"}}}, "atoms_in_the_cell": {"P": 7, "Si": 15, "Ta": 27, "W": 53}, "density_g_per_cm3": 15.379, "youngs_modulus_gpa": 192.565, "mean_coordination": 12.098, "mean_bond_length_angstrom": 2.855, "formation_energy_ev_per_atom": 0.04, "bulk_modulus_gpa": 236.658, "shear_modulus_gpa": 70.568, "failures": [], "structure_from_the_learned_potential": {"cubic_cell_side_angstrom": 11.817, "positions_angstrom": {"P": [[3.035, 10.752, 3.422], [7.808, 4.422, 4.872], [10.897, 1.08, 5.246], [4.901, 4.567, 6.664], [5.517, 6.544, 2.315], [2.634, 5.07, 1.087], [6.553, 10.312, 2.998]], "Si": [[5.046, 7.164, 4.806], [8.73, 9.069, 5.968], [6.91, 8.34, 7.708], [8.775, 4.839, 10.927], [0.85, 6.041, 9.168], [0.415, 7.179, 2.28], [11.3, 7.431, 7.36], [10.163, 6.103, 5.358], [10.198, 3.722, 2.45], [0.414, 1.66, 0.1], [10.127, 10.782, 8.757], [4.392, 9.192, 11.642], [8.887, 7.873, 1.254], [2.486, 1.222, 7.27], [3.981, 11.068, 6.329]], "Ta": [[7.312, 0.587, 1.255], [1.989, 10.455, 8.021], [7.104, 3.651, 7.079], [10.841, 1.477, 9.769], [2.714, 2.35, 0.919], [3.082, 7.516, 9.799], [8.798, 0.886, 7.279], [5.358, 4.873, 9.831], [3.126, 8.846, 5.373], [0.124, 8.659, 9.668], [5.469, 4.662, 4.041], [2.696, 4.295, 10.555], [9.772, 5.411, 7.942], [4.49, 8.936, 2.708], [2.879, 6.737, 2.934], [7.67, 3.491, 2.337], [0.239, 4.968, 3.73], [2.926, 5.129, 7.94], [0.254, 1.927, 2.843], [4.371, 11.485, 1.259], [6.02, 9.493, 5.593], [1.256, 2.787, 5.564], [8.843, 9.742, 10.987], [1.348, 11.432, 1.605], [7.143, 6.219, 0.375], [10.133, 8.246, 3.693], [11.424, 9.712, 6.173]], "W": [[0.996, 6.616, 11.634], [7.002, 3.03, 11.601], [10.571, 2.858, 7.348], [10.972, 11.014, 3.466], [1.129, 9.287, 3.373], [4.584, 9.353, 8.302], [10.007, 3.426, 4.885], [4.238, 6.815, 0.253], [9.282, 8.331, 8.412], [7.678, 6.745, 5.866], [9.349, 1.272, 3.102], [4.968, 4.336, 1.027], [2.002, 8.932, 0.619], [4.252, 2.581, 5.374], [0.485, 4.044, 1.042], [5.225, 0.057, 4.121], [4.663, 1.862, 11.078], [2.979, 10.861, 10.662], [5.201, 2.221, 2.486], [1.279, 11.599, 5.076], [6.011, 0.775, 6.62], [10.358, 0.065, 0.772], [0.653, 7.354, 5.025], [7.105, 2.0, 4.593], [6.48, 1.73, 9.14], [0.268, 11.046, 10.682], [11.175, 9.096, 0.911], [1.062, 3.242, 8.558], [2.068, 1.333, 9.897], [8.814, 5.83, 3.21], [0.345, 5.163, 6.664], [8.09, 11.204, 4.747], [4.192, 2.769, 8.269], [4.42, 0.11, 8.665], [1.963, 7.664, 7.439], [6.642, 9.162, 0.82], [2.92, 5.64, 5.334], [2.774, 3.891, 3.23], [2.864, 1.28, 3.516], [0.077, 0.542, 7.52], [8.822, 10.202, 2.204], [9.764, 2.617, 0.28], [8.429, 0.537, 10.423], [5.997, 10.966, 10.684], [4.914, 6.918, 7.383], [7.506, 6.142, 8.912], [10.42, 5.893, 1.119], [7.358, 10.712, 8.385], [11.216, 4.381, 10.351], [8.694, 3.113, 9.229], [9.866, 7.123, 10.64], [7.22, 7.938, 3.366], [6.12, 7.962, 10.138]]}}, "structure_relaxed_by_dft": {"cubic_cell_side_angstrom": 11.813, "positions_angstrom": {"P": [[3.05, 10.714, 3.331], [7.824, 4.413, 4.849], [10.825, 1.013, 5.285], [4.816, 4.499, 6.594], [5.387, 6.461, 2.273], [2.762, 5.043, 1.121], [6.661, 10.128, 3.224]], "Si": [[5.024, 7.162, 4.813], [8.573, 9.058, 6.097], [6.939, 8.263, 7.757], [8.813, 4.858, 10.922], [0.889, 6.054, 9.187], [0.244, 7.163, 2.285], [11.309, 7.654, 7.222], [10.139, 6.081, 5.467], [10.239, 3.701, 2.448], [0.443, 1.78, 0.11], [10.137, 10.812, 8.802], [4.386, 9.193, 11.679], [8.884, 7.859, 1.334], [2.47, 1.22, 7.25], [3.942, 11.137, 6.235]], "Ta": [[7.346, 0.563, 1.066], [2.029, 10.443, 7.963], [7.083, 3.714, 7.069], [10.903, 1.567, 9.73], [2.758, 2.327, 0.991], [3.119, 7.529, 9.792], [8.887, 0.897, 7.275], [5.282, 4.907, 9.847], [3.122, 8.842, 5.328], [0.139, 8.634, 9.688], [5.503, 4.663, 4.059], [2.688, 4.28, 10.594], [9.8, 5.595, 8.086], [4.509, 8.902, 2.648], [2.714, 6.779, 2.897], [7.71, 3.512, 2.31], [0.212, 4.956, 3.824], [2.923, 5.133, 7.955], [0.239, 1.904, 2.873], [4.37, 11.481, 1.179], [6.006, 9.456, 5.621], [1.181, 2.798, 5.592], [8.795, 9.777, 11.011], [1.352, 11.439, 1.578], [7.15, 6.148, 0.487], [10.068, 8.3, 3.844], [10.915, 10.103, 6.164]], "W": [[0.883, 6.631, 11.624], [7.017, 3.065, 11.528], [10.535, 2.985, 7.32], [10.936, 11.029, 3.421], [1.088, 9.284, 3.309], [4.645, 9.342, 8.222], [9.946, 3.328, 4.844], [4.243, 6.8, 0.213], [9.3, 8.362, 8.454], [7.679, 6.759, 5.868], [9.31, 1.265, 2.93], [5.035, 4.25, 1.018], [1.974, 8.875, 0.577], [4.339, 2.453, 5.338], [0.576, 4.154, 1.164], [5.322, 0.042, 4.052], [4.676, 1.874, 11.018], [2.974, 10.767, 10.551], [5.247, 2.121, 2.452], [1.273, 11.536, 5.062], [6.096, 0.678, 6.61], [10.377, 0.105, 0.721], [0.697, 7.356, 4.979], [7.144, 1.982, 4.593], [6.519, 1.715, 9.094], [0.262, 11.061, 10.694], [11.138, 9.167, 0.939], [1.127, 3.21, 8.576], [2.127, 1.306, 9.988], [8.877, 5.793, 3.239], [0.353, 5.201, 6.758], [8.285, 11.199, 4.83], [4.19, 2.746, 8.224], [4.427, 0.112, 8.596], [1.982, 7.701, 7.448], [6.643, 9.191, 0.843], [2.912, 5.633, 5.276], [2.812, 3.855, 3.274], [2.868, 1.228, 3.601], [0.092, 0.542, 7.488], [8.783, 10.209, 2.189], [9.811, 2.69, 0.253], [8.515, 0.572, 10.373], [5.97, 10.975, 10.645], [4.955, 6.839, 7.452], [7.433, 5.999, 8.979], [10.328, 5.794, 1.057], [7.376, 10.687, 8.337], [11.266, 4.414, 10.363], [8.728, 3.148, 9.207], [9.766, 7.18, 10.696], [7.102, 7.73, 3.291], [6.157, 7.987, 10.179]]}}, "run_times": ["tight r²SCAN relaxation in our DFT code, 6 runs (98 to 102 atoms): 25 to 76 s each on 16 vCPUs (AMD EPYC, Intel Xeon).", "r²SCAN relaxations in our DFT code at a strain of each sign, 36 runs (98 to 102 atoms): 63 to 166 s each on 16 vCPUs (AMD EPYC, Intel Xeon)."]}